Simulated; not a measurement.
{"formula": "LiGaSiO4", "space_group": "Pna2_1", "property": "piezoelectric response", "method": {"name": "r²SCAN, from the Berry phases and stresses of strained cells, the Born charges and the vibrations at Γ, at 0 K", "program": "dft", "known_error": "In our tests of r²SCAN on three crystals like wurtzite, d₃₃ was 2 to 20% from the measured one, and a soft crystal's coefficients, or those whose electrons' and atoms' parts largely cancel, can be much further off."}, "notes": ["The coefficients are the independent ones of one domain, in Voigt's notation, with x along a and y in the plane of a and b. e is for a held strain, and d for a free crystal. Both change sign in the inverted crystal.", "The remaining notes are on the crystal's structure and ground state.", "The gap in r²SCAN is typically 20 to 30% too narrow, by our tests."], "values": {"largest_longitudinal_e_C_per_m2": 0.69, "largest_longitudinal_d_pC_per_N": 6.7, "largest_shear_d_pC_per_N": 9.1, "size_of_hydrostatic_d_pC_per_N": 1.9, "largest_longitudinal_g_mV_m_per_N": 122, "largest_thickness_coupling_k2_percent": 7.2, "largest_shear_thickness_coupling_k2_percent": 6.4, "largest_clamped_film_e31f_C_per_m2": 0.41, "largest_harvesting_figure_GPa": 3.5, "e_C_per_m2": {"e15": -0.14, "e24": -0.2, "e31": -0.11, "e32": -0.21, "e33": 0.69}, "d_pC_per_N": {"d15": -5.3, "d24": -4.5, "d31": -1.0, "d32": -3.8, "d33": 6.7}, "elastic_constants_GPa": {"C11": 120, "C12": 52.8, "C13": 31.5, "C22": 91.3, "C23": 28.8, "C33": 124, "C44": 44.6, "C55": 27.4, "C66": 50.4}}, "structure": {"cell": {"a": 10.106, "b": 6.632, "c": 4.965}, "sites": [["Li", "4a", 0.1486, 0.0096, 0], ["Ga", "4a", 0.1702, 0.5103, 0.0036], ["Si", "4a", 0.0925, 0.2701, 0.5047], ["O", "4a", 0.0651, 0.7333, 0.9389], ["O", "4a", 0.1194, 0.2796, 0.8285], ["O", "4a", 0.1592, 0.0627, 0.3914], ["O", "4a", 0.1682, 0.4613, 0.3678]], "relaxed_in": "r²SCAN", "starting_structure": "a calculated one from the Materials Cloud three-dimensional crystals database, as copied in the data set Massive Atomic Diversity"}, "ground_state": {"method": "r²SCAN", "program": "dft", "energy_above_hull_meV_per_atom": 25, "magnetic_order": "none"}, "notes_on_the_results": {"notes": ["The longitudinal e is largest in size along c, at +0.69 C/m². Of that, −0.34 comes from the electrons with the atoms held, and +1.03 from the atoms' shifts.", "A plate's most nearly longitudinal thickness vibration has a coupling k² of up to 7.2%, with the plate's normal along c. Along it, the static permittivity with the cell held is 5.6, and the stiffness against stretching is 124 GPa. A shear thickness vibration's k² is up to 6.4%, with the normal along (x, y, z) = (0.00, 0.57, 0.82). Its motion is along (x, y, z) = (0.00, 0.87, −0.49), with an e of 0.36 C/m² in size and a stiffness at zero field of 39.5 GPa. The static permittivity along that normal is 5.5.", "In a film that its substrate holds in the plane, the transverse coefficient e₃₁,f, which is the charge on its faces for a stretch in the plane, is up to 0.41 C/m² in size, with the film's normal along (x, y, z) = (0.00, 0.88, 0.48). With that normal, e₃₁,f is +0.41 C/m² for a stretch along (x, y, z) = (0.00, −0.48, 0.88), against +0.05 for one across that. Of the +0.41, −0.29 comes from the electrons with the atoms held, and +0.70 from the atoms' shifts. The harvesting figure e₃₁,f²/ε is up to 3.5 GPa, with the normal along (x, y, z) = (0.00, 0.88, 0.47), where the film's relative permittivity is 5.4.", "In size, the largest longitudinal d is 6.7 pC/N, along c. The largest voltage coefficient g of a plate with electrodes on its faces, which is d over the free crystal's permittivity, both along its normal, is 122 mV m/N, along c. The largest shear coefficient of any cut is 9.1 pC/N in size, with the field along (x, y, z) = (0.00, 0.53, 0.85), and the shear in a plane that contains the field. The hydrostatic coefficient, which is the polarisation that an equal pressure on all sides gives, is 1.9 pC/N in size. For a field along the polar axis, in whichever sense gives the larger result, the least of the three principal strain coefficients is −3.8 pC/N.", "The remaining notes are on the crystal's structure and ground state.", "The crystal lies 25 meV per atom above another structure of this formula, a measured one (COD 8104244) in space group R3."]}, "run_times": {"this_property": ["r²SCAN DFPT Γ-point phonons, permittivity and Born charges with their ground state (28 atoms, 36 k-points, further k-points of its own for the field's response): 54 s on 16 vCPUs (AMD EPYC).", "r²SCAN single point with Berry-phase polarisation (28 atoms, 60 k-points): 19 s on 4 vCPUs (AMD EPYC).", "r²SCAN single point with Berry-phase polarisation, 6 runs (28 atoms, 60 k-points): 6 to 13 s each on 16 vCPUs, summing to 55 s.", "Together these used 30 vCPU-minutes."]}}